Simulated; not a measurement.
{"fragment": "SiH2N(C(CH3)(NCH3))(CH3)", "formula": "SiC4H11N2", "face": "NiSi(010)", "about": "Part of a network of reactions for the thermal atomic layer deposition of NiSi on itself. The slab was cut from the crystal at rev-vdW-DF2's lattice (a = 5.156, b = 3.364, c = 5.600 Å), and is 6.7 Å thick, with its lowest 40% of atoms held and Ni and Si outermost. In rev-vdW-DF2 its surface energy is 16% above that of the lowest face that was tried, (111), at chemical potentials midway between those of the film's equilibria with its two neighbouring solids. In rev-vdW-DF2's tests of this slab with Cl, CO and an adatom, a finer k-mesh than the energies' moved an energy of adsorption by up to 0.01 eV (0.9%), a wider cell (where the site was the same) by 0.05 eV (3.9%), and more held layers by 0.03 eV (2.3%), where the percentages are of those energies' mean size. Large adsorbates in the wide cell also shift the top atoms sideways, by up to 0.5 Å, which those tests don't cover. ", "method": "Plane-wave PAW DFT. rev-vdW-DF2 made the structures and vibrations, from starts that learned potentials proposed, and r²SCAN+rVV10, optB88-vdW and RPBE are single points on those structures. optB88-vdW is close kin to rev-vdW-DF2, so their agreement shows little, and RPBE has no dispersion, so it binds large fragments too weakly. A star marks what is adsorbed. Each fragment is alone in its cell on a clean face, where a film that grows is crowded and rough. Energies are electronic, with no zero-point energy unless they say so. The slab is Ni40Si40, with its lowest 32 atoms held, in a cell of 1.16 nm² by 25 Å, with a dipole correction. Its k-mesh is 2×2 shifted for structures and 3×3 shifted for energies, which are extrapolated from a Gaussian smearing of 0.2 eV. Each energy had a search for lower electronic states. rev-vdW-DF2's also tested for a magnet, and the other methods have spin only where it found one. Free molecules and solids were relaxed in rev-vdW-DF2 too, in cells and meshes of their own, and each method has one cutoff for them and the slab. Atoms count as bonded within 1.22 times the sum of their covalent radii plus 0.1 Å, and hollows of different stacking aren't told apart. Wavenumbers are with the slab held still, so by the reduced mass the stretch of a bond to one of its atoms is too low, by up to about half where that atom is much the lighter.", "search": "The learned potential PET-MAD relaxed 112 starts, which were made by docking it at random sites. It then tried 96 changes to the lowest. Another learned potential relaxed 144 more starts. DFT relaxed 5 of the proposed structures.", "known_errors": ["Against 9 binding energies of H, O and small molecules on Ru, Rh and Ir, derived from measurements, the mean absolute error was 0.33 eV (29% of the mean size) in rev-vdW-DF2, 0.49 (43%) in r²SCAN+rVV10, 0.33 (29%) in optB88-vdW and 0.29 (25%) in RPBE. In rev-vdW-DF2, all of them were too strong. RPBE's error is mostly that of NH₃ and two alkanes, which it binds too weakly or not at all. In rev-vdW-DF2, 7 differences between them of over 0.2 eV (0.61 on average) were 25% off, and 100% had the right sign. So rev-vdW-DF2 missed our pass mark (0.2 eV and 25%, with differences under 50% off and 85% right in sign). Trends between faces are barely tested. No measured case had a halogen, a precursor or a large ligand, or was on Mo or a compound.", "A random 75 early fragments were searched again, about three times as hard and from another seed. In rev-vdW-DF2 that found a state over 0.1 eV lower (3% of a mean formation energy) in 6 of them, by at most 0.8 eV. The larger ones among them had had about 50 to 65 starts on PET-MAD, where later ones have 112."], "first_starts_that_became_something_else_on_PET-MAD": {"SiHN(C(CH3)(NCH3))(CH3)* + H*": 5, "Me-amd* + SiH2*": 3, "[CH3][N]1[SiH]2[N]([CH3])[C]12[CH3]* + H*": 1, "[CH3][N]1[SiH2]2[N]([CH3])[C]12[CH3]*": 1, "others": 1}, "formation_energy_eV": {"reaction": "4 CH4(g) + 2 NH3(g) + SiH4(g) → SiH2N(C(CH3)(NCH3))(CH3)* + 7.5 H2(g)", "rev-vdW-DF2": 1.74, "r²SCAN+rVV10": 1.89, "optB88-vdW": 1.74, "RPBE": 4.58, "range": "2.84 eV, 114% of their mean size (0.15 eV without RPBE)", "signs": "agree"}, "in_rev-vdW-DF2": {"bonded": "N to 1 Si; C to 1 Si; N to 1 Ni; Si to 1 Ni and 1 Si; H to 1 Ni", "bonds_to_the_slab_Å": {"N5–Si(s)": [1.77], "C6–Si(s)": [2.02], "N11–Ni(s)": [2.14], "Si16–Si(s)": [2.29], "Si16–Ni(s)": [2.35], "H17–Ni(s)": [1.71]}, "own_bonds_Å": {"C1–N5": 1.46, "N5–C6": 1.45, "C6–C7": 1.53, "C6–N11": 1.53, "N11–C12": 1.49, "N11–Si16": 1.8, "Si16–H17": 1.61, "Si16–H18": 1.5}, "bader_charge_e": -1.35, "bader_charges_e": {"C1": 0.35, "N5": -1.4, "C6": 0.05, "C7": 0.01, "N11": -1.31, "C12": 0.27, "Si16": 1.81}, "work_function_eV": {"clean": 5.01, "with_it": 4.07}, "d_band_centre_of_the_bonded_atoms_when_clean_eV": -1.77, "largest_move_of_a_slab_atom_Å": 0.18, "poses_and_their_eV_above_it_on_the_structures_mesh": [["N to 1 Si; C to 1 Si; N to 1 Ni; Si to 1 Ni and 1 Si; H to 1 Ni", 0.0], ["N to 1 Si; C to 1 Si; N to 1 Ni; Si to 2 Ni", 0.05], ["N to 1 Si; C to 1 Si; Si to 2 Ni and 1 Si; H to 1 Ni", 0.07], ["N to 1 Ni and 1 Si; C to 1 Si; Si to 1 Ni and 2 Si; H to 1 Ni", 0.12], ["N to 1 Ni and 1 Si; C to 1 Si; Si to 1 Ni and 2 Si; H to 1 Ni", 0.14]], "structure_Å": "C1 0.00 0.00 2.56; H2 1.08 -0.01 2.79; H3 -0.27 -1.01 2.23; H4 -0.55 0.20 3.50; N5 -0.33 0.94 1.50; C6 -0.26 2.38 1.73; C7 0.58 2.77 2.94; H8 0.65 3.86 3.01; H9 0.16 2.39 3.89; H10 1.60 2.38 2.84; N11 -1.70 2.87 1.83; C12 -2.46 2.22 2.94; H13 -3.49 2.60 2.93; H14 -2.01 2.43 3.92; H15 -2.50 1.13 2.77; Si16 -1.97 4.66 1.85; H17 -3.57 4.81 1.77; H18 -1.73 5.21 3.22; Si(s) -1.23 0.60 0.02; Si(s) 0.69 3.10 0.09; Ni(s) -2.75 2.34 0.04; Si(s) -1.19 5.75 -0.01; Ni(s) -3.48 4.87 0.06"}, "run_times": ["a search for a fragment's poses with the learned potential PET-MAD (98 atoms): 1,011 s on 16 vCPUs (Intel Xeon).", "relaxations with a learned potential, and not DFT (98 atoms): 15 s on one shared H100.", "rev-vdW-DF2 relaxation of a slab, 6 runs (80 to 98 atoms): 40 to 244 s each on 16 vCPUs (AMD EPYC, Intel Xeon).", "rev-vdW-DF2 single point on a slab, with a search for lower electronic states, 4 runs (80 to 98 atoms): 38 to 545 s each on 16 vCPUs (AMD EPYC, Intel Xeon).", "r²SCAN+rVV10 single point on a slab, with a search for lower electronic states, 2 runs (80 to 98 atoms): 134 to 477 s each on 16 vCPUs (AMD EPYC, Intel Xeon).", "optB88-vdW single point on a slab, with a search for lower electronic states, 2 runs (80 to 98 atoms): 35 to 55 s each on 16 vCPUs (AMD EPYC).", "RPBE single point on a slab, with a search for lower electronic states, 2 runs (80 to 98 atoms): 28 to 70 s each on 16 vCPUs (AMD EPYC, Intel Xeon).", "rev-vdW-DF2 force constants of an adsorbate by finite differences in the DFT code, 3 runs (98 atoms): 556 to 1,572 s each on 16 vCPUs (AMD EPYC, Intel Xeon)."]}